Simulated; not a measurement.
{"film": "amorphous InGaZnO₄ of low density (4.75 g/cm³)", "defect": "two H in an oxygen vacancy", "series": "Pairs of H in oxygen vacancies in amorphous InGaZnO₄ of low density (4.75 g/cm³), from site to site", "method": "Plane-wave PAW DFT in our DFT code, at the one k-point (¼, ¼, ¼) and at the film's own fixed lattice. r²SCAN found the structures, with the middle of a smooth cutoff at 330 eV in the searches and then at 540 eV. HSE06, DD-PBE0 and HISS are single points at those structures, at 510 eV. DD-PBE0 has 1/ε∞ = 0.337 of exact exchange, by the film's calculated ε∞, and HISS is a double range-separated hybrid. An even number of electrons was relaxed without spin, and then tested for a lower magnetic state in r²SCAN, but in the hybrids only at saddles with a narrow gap. \"HSE06, relaxed\" is no single point, but has each structure converged again in HSE06. At each charge DFT relaxed starting structures about the site, and for a full shell that stayed there a learned potential proposed more. The lowest form at the site was taken, which needn't be the lowest in the cell. Where hops were searched, it then settled, step by step, into any lower minimum that it reaches with its electrons kept, either over less than 0.2 eV or, if that minimum is no hop away, by a way no higher than its lowest hop. Values are for the settled form unless they say otherwise. At charge 0 only forms with both H on metals were searched, and others may lie lower. At +2, which was searched less widely, the pair is H₂, or one H on metal with a hydroxyl near it. A formation energy has the Fermi level at the conduction edge, counts O from ½O₂ and H from ½H₂ at rest, and has Kumagai and Oba's correction for a charge's images. A level (q/q′) is the Fermi level at which those charges tie. Levels are counted from the same method's conduction edge in the perfect cell, with its atoms at rest, so a negative one is in the gap and a positive one in the band. That edge is at Γ, from a 2×2×2 mesh. Electrons that spread over more than a quarter of the atoms are the band's, and give no value. Atoms' shares and charges, lengths and harmonic wavenumbers are r²SCAN's. A free energy adds the ideal gas and three modes for each atom that comes or goes, and no other change in the film's vibrations or edges. To see whether the glass itself had relaxed, each full shell's form was undone, with any missing O put back in the best of up to 25 holes. A form one hop away wasn't, and may include such a gain. It's the end of one of the lowest few hops, and others may end lower. In, Ga and Zn count as bonded to O within 2.65, 2.35 and 2.5 Å, and to H within 2.45, 2.2 and 2.25. A bond to O is broken or made if it passes that by 0.15 Å on both sides. Coordinates are in Å from the O, the vacant site, the H or the middle of two H.", "film's_making": "The film is modelled by 8 cubic, periodic and stoichiometric cells of 168 atoms, with no surface and no hydrogen of their own. A learned potential cooled each from a melt, at 10 K/ps from 1,900 to 700 K, in a swollen box that it then released, which left it less dense, with wider voids. r²SCAN relaxed the cells to zero pressure, though a cube keeps a shear stress of about 1 GPa, and aged them: it put a vacancy (neutral, and +2) or a proton at each O, or a hydride beside each metal atom, relaxed, undid that and relaxed again, and kept any form that was over 0.04 eV lower with no O–O or metal–metal bond. A wider search can still find lower ones. A sputtered or ALD film isn't made so, and its structure may differ.", "known_errors": "At 34 sites r²SCAN's search was repeated with twice the effort and another seed. Of their 60 forms, 49 kept their energy within 0.05 eV. Seven came out lower, by up to 0.4 eV (about 30% of r²SCAN's gap), and four higher, by up to 0.75. Forms in five compositions were relaxed again in cells eight times as large, in r²SCAN at the lower cutoff and with no new search. Some bare vacancies then gave their electrons to the band, and fell by 0.4 to 1.5 eV (30% of r²SCAN's gap or more), so the small cell can hold forms that a film wouldn't. They were all three neutral ones whose filled level lay within 0.3 eV of the conduction edge, three of 13 from there to 0.7, and seven of nine at +1 within 0.6, but none of 13 deeper forms. With electrons kept at the defect, 39 levels moved by 0.05 eV (root mean square; 4% of that gap), and 81 formation energies by 0.06, but 20 others, in which more than five atoms move over 0.5 Å, by 0.18 (15%). At the same structures, 16 r²SCAN levels differed in VASP by 0.04 eV, and 40 formation energies by 0.07 (root mean squares; 3 and 5% of the gap). From each method's conduction edge, 29 levels lay on average 0.57 eV higher in r²SCAN than in the RPA with G₀W₀'s edge, and 0.40 higher in HSE06 (19 and 14% of G₀W₀'s gap). DD-PBE0's and HISS's differed from the RPA's by 2 and 5% of it (root mean squares), though their gaps are 17% wider.", "lab_check": "We found no measured thermodynamic level or formation energy of this defect in an amorphous film, so those and their trends with composition are unchecked. HSE06's gap of amorphous InGaZnO₄ is 21% under measured ones, and DD-PBE0's and HISS's are 8 to 9% over.", "cell": {"atoms": "In24 Ga24 Zn24 O96", "side_Å": 13.91, "film's_density_g/cm³": 4.75}, "site": "cell 2, site 135 (GaZn2), an O that was chosen at random, apart from its cell's others", "that_O_in_the_perfect_film": {"its_metals_(and_how_many_O_each_has)": "Ga at 1.80 Å (4 O), Zn at 1.91 Å (4 O), Zn at 2.10 Å (4 O)", "Bader_charge_e": -1.29, "electron's_potential_energy_over_the_mean_at_O_eV": 0.09, "atoms_within_3.5_Å_xyz": "O 0.00 0.00 0.00; Ga -0.30 0.29 -1.75; Zn -1.47 -0.07 1.22; Zn 1.83 0.90 0.49; O 1.10 2.64 -0.04; In -0.98 2.84 -0.15; O -1.86 -0.60 -2.36; O 1.24 0.67 -2.72; O -1.97 1.87 1.45; O -0.83 2.07 -2.15; O -2.95 -1.21 0.51; O 2.53 0.06 2.15; O 3.29 0.26 -0.66"}, "cell's_gap_eV": {"r²SCAN": 1.58, "HSE06": 2.71, "DD-PBE0": 4.26, "HISS": 3.59, "HSE06, relaxed": 2.72}, "calculated_static_permittivity_in_the_correction": 8.0, "charges": [{"charge": "+2", "starting_structures": "31, of which 2 went to another place or bonding", "hydrogen_is": "one H on metal and a hydroxyl", "hydrogen": [{"nearest_O_Å": 2.749, "its_metals": "Ga at 1.57 Å (3 O)", "other_H_Å": 3.641, "Bader_charge_e": -0.4}, {"nearest_O_Å": 1.002, "next_O_Å": 1.61, "between_those_O_Å": 2.6, "nearest_O's_metals": "Ga at 1.96 Å (3 O), Ga at 2.17 Å (5 O), In at 2.22 Å (5 O)", "other_H_Å": 3.641, "Bader_charge_e": 0.64}], "from_the_chosen_site_Å": 2.02, "film's_change": {"furthest_move": "Zn by 0.73 Å", "move_over_0.5_Å": "2 Zn and 1 O", "bonds_broken": "1 Zn–O", "bonds_made": "1 Ga–O and 1 Zn–O"}, "atoms_within_3.5_Å_xyz": "Ga 0.62 -0.85 -0.33; O 0.18 1.03 -0.67; H 0.65 -1.21 1.20; H -0.65 1.21 -1.20; O -0.95 -1.67 -0.99; In -0.02 1.79 1.41; O 2.15 -0.48 -1.25; O 2.05 1.50 1.24; Ga 2.13 1.45 -1.52; Zn -2.04 -0.69 -2.22; O -2.21 2.06 0.76; O -2.03 1.24 -2.02; O -1.04 0.77 2.92; Zn -1.17 -1.12 2.84; Ga -1.96 -2.87 0.02", "H's_wavenumbers_cm⁻¹": [2975, 1838, 1123, 1064, 667, 551], "formation_energy_eV": {"r²SCAN": 3.19, "HSE06": 3.54, "DD-PBE0": 4.8, "HISS": 4.37, "HSE06, relaxed": 3.58}, "of_which_the_images'_correction_in_r²SCAN_eV": 0.57, "to_add_for_a_free_energy_eV": {"for its O, against 0.2 bar of O₂": {"100 °C": -0.39}, "for its H, against 0.05 bar of H₂": {"100 °C": 0.74}, "note": "Those two gases can't be in equilibrium together. In H₂, water sets a far lower potential for O, which wasn't calculated."}}, {"charge": "+1", "starting_structures": "2, of which 1 gave electrons to the conduction band", "hydrogen_is": "H₂", "hydrogen": [{"nearest_O_Å": 2.594, "other_H_Å": 0.747, "Bader_charge_e": 0.03}, {"nearest_O_Å": 2.912, "other_H_Å": 0.747, "Bader_charge_e": -0.03}], "trapped_electrons": {"of_the_highest_filled_level": "Ga with 3 O has 42% (and gains 0.58 e), Zn with 3 O has 5% (and gains 0.08 e)", "closest_of_those_metals": "Ga–Zn at 3.62 Å, against 3.22 in the perfect film"}, "from_the_chosen_site_Å": 3.01, "film's_change": {"furthest_move": "Zn by 0.72 Å", "move_over_0.5_Å": "2 Zn", "bonds_made": "1 Zn–O"}, "trapped_electrons'_Kohn–Sham_level_eV": {"r²SCAN": -1.4, "HSE06": -2.03, "DD-PBE0": -3.41, "HISS": -2.63}, "formation_energy_eV": {"r²SCAN": 4.27, "HSE06": 4.47, "DD-PBE0": 5.18, "HISS": 5.07}, "of_which_the_images'_correction_in_r²SCAN_eV": 0.14}, {"charge": "0", "starting_structures": "35", "hydrogen_is": "two H on metals", "hydrogen": [{"nearest_O_Å": 2.736, "its_metals": "Zn at 1.65 Å (3 O), Ga at 1.85 Å (3 O)", "other_H_Å": 2.499, "Bader_charge_e": -0.47}, {"nearest_O_Å": 2.653, "its_metals": "Ga at 1.56 Å (3 O)", "other_H_Å": 2.499, "Bader_charge_e": -0.37}], "from_the_chosen_site_Å": 1.01, "film's_change": {"furthest_move": "Zn by 0.72 Å", "move_over_0.5_Å": "1 Zn", "bonds_made": "1 Zn–O"}, "atoms_within_3.5_Å_xyz": "Ga -0.16 0.60 -0.99; H -0.43 0.83 0.82; H 0.43 -0.83 -0.82; O -1.97 0.04 -1.57; Zn -1.61 0.64 1.96; O 1.39 1.43 -1.83; O -0.81 2.49 -1.32; Ga -2.93 -1.11 -0.56; O -3.03 -0.56 1.29; Zn 2.35 2.04 1.42", "H's_wavenumbers_cm⁻¹": [1916, 1536, 820, 693, 675, 484], "formation_energy_eV": {"r²SCAN": 3.49, "HSE06": 3.44, "DD-PBE0": 3.48, "HISS": 3.61, "HSE06, relaxed": 3.44}, "a_lower_form_one_hop_away": {"hop": "from two H on metals to H₂", "barrier_in_r²SCAN_eV": 1.88, "formation_energy_eV": {"r²SCAN": 3.29, "HSE06": 3.2, "DD-PBE0": 3.32, "HISS": 3.52}}, "to_add_for_a_free_energy_eV": {"for its O, against 0.2 bar of O₂": {"100 °C": -0.39}, "for its H, against 0.05 bar of H₂": {"100 °C": 0.61, "250 °C": 0.84}, "note": "Those two gases can't be in equilibrium together. In H₂, water sets a far lower potential for O, which wasn't calculated."}}], "level_(+2/0)_from_the_conduction_edge_eV": {"r²SCAN": 0.15, "HSE06": -0.05, "DD-PBE0": -0.66, "HISS": -0.38, "HSE06, relaxed": -0.07}, "that_level_with_the_lower_forms_one_hop_away_eV": {"r²SCAN": 0.05, "HSE06": -0.17, "DD-PBE0": -0.74, "HISS": -0.43}, "stable_charge_at_the_conduction_edge,_before_any_hop": {"r²SCAN": "+2", "HSE06": "0", "DD-PBE0": "0", "HISS": "0", "HSE06, relaxed": "0"}, "those_methods_agree_on_it": false, "formation_energy_of_this_site's_vacancy_with_no_H,_before_any_settling_elsewhere,_by_charge_eV": {"+2": {"r²SCAN": 4.94, "HSE06": 5.29, "DD-PBE0": 6.67, "HISS": 6.29, "HSE06, relaxed": 5.33}, "0": {"r²SCAN": 3.35, "HSE06": 3.23, "DD-PBE0": 3.35, "HISS": 3.56, "HSE06, relaxed": 3.23}}, "energy_of_filling_it_from_H₂,_for_each_H,_with_electrons_at_the_conduction_edge_eV": {"from charge 0 to 0": {"r²SCAN": 0.07, "HSE06": 0.1, "DD-PBE0": 0.06, "HISS": 0.03, "HSE06, relaxed": 0.1}, "from charge +2 to 0": {"r²SCAN": -0.73, "HSE06": -0.92, "DD-PBE0": -1.59, "HISS": -1.34, "HSE06, relaxed": -0.95}}, "notes": ["At charge +1, relaxing in HSE06 led to another structure, with a move of 2.6 Å, so that has no value."], "note_on_the_runs": "A run of rough relaxations has up to four, with the time of all and the steps of the longest.", "run_times": ["rough r²SCAN relaxations of a search, in our DFT code, 21 runs (168 to 169 atoms): 85 to 981 s each on 8 vCPUs (AMD EPYC, Intel Xeon).", "relaxations with a learned potential, and not DFT, 2 runs (169 atoms): 5 to 6 s each on one shared H100.", "r²SCAN relaxation and single point, in our DFT code, 3 runs (169 atoms): 330 to 793 s each on 8 vCPUs (AMD EPYC, Intel Xeon).", "single points in HSE06, DD-PBE0, HISS, with the search for lower states, in our DFT code, 3 runs (168 to 169 atoms): 40 to 47 s each on one H200.", "HSE06 relaxation and single point, in our DFT code, 4 runs (168 to 169 atoms): 22 to 116 s each on one H200.", "r²SCAN force constants by finite differences, in our DFT code, 3 runs (168 to 169 atoms): 310 to 770 s each on 8 vCPUs (AMD EPYC).", "single points in HSE06, DD-PBE0, HISS, with the search for lower states, in our DFT code (169 atoms): 180 s on one H100.", "the molecule O₂ in each method, in our DFT code (2 atoms): 75 s on one H200.", "the molecule H₂ in each method, in our DFT code (2 atoms): 55 s on one H200.", "rough r²SCAN relaxations of a search, in our DFT code (168 atoms): 14 s on one H200.", "r²SCAN relaxation and single point, in our DFT code (168 atoms): 16 s on one H200.", "single points in r²SCAN, HSE06, DD-PBE0, HISS, with the search for lower states, in our DFT code (168 atoms): 138 s on one H200.", "single points in HSE06, with the search for lower states, in our DFT code (168 atoms): 42 s on one H200."]}